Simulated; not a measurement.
{"formula": "Cu6SnWSe8", "space_group": "F-43m", "property": "point defect", "of": {"defect": "Sn on W's site"}, "method": {"name": "HSE06 supercell at one k-point, with the atoms held where r²SCAN left them after a search in PBEsol, and corrected for its size", "program": "VASP 6.6.1, with our DFT code for the band gap and the permittivities, and pydefect 0.10.1 for the correction"}, "notes": ["Charges from +2 to −2 were calculated, in a supercell of 64 atoms whose images lie 11.3 Å apart. There, at one mean-value k-point, away from Γ, VASP relaxed 17 defect structures with PBEsol, and then, with r²SCAN, the best at each charge that the defect held. A relaxation stops, often at its first step in the second functional, once it is predicted to gain under 4 meV more in the first or 8 meV in the second, and that gain is counted. One that runs out of steps may have up to 50 meV left. The size correction (after Kumagai and Oba) uses a static permittivity of 9.5, from our DFT code's perturbation theory with r²SCAN. That functional gives this crystal a direct gap of only 0.38 eV, so the permittivity is a rough one, from a coarse k-mesh that avoids the points of high symmetry.", "Each charge's spin was chosen at a k-point that splits degenerate levels, and in PBEsol unless another came close there, so a higher one may be the true one. Only the nearest neighbours are listed, so longer bonds may be left out.", "The remaining notes are on the crystal's structure and ground state.", "r²SCAN puts Cu's and Ag's filled d levels too high, so such a compound's gap is typically 0.6 to 1.1 eV too narrow, and can close."], "caution": "Some of these results are doubtful; see the notes after them.", "structure": {"cell": {"a": 11.293}, "sites": [["Cu", "24f", 0.2468, 0, 0], ["Sn", "4c", 0.25, 0.25, 0.25], ["W", "4a", 0, 0, 0], ["Se", "16e", 0.3816, 0.3816, 0.3816], ["Se", "16e", 0.8775, 0.8775, 0.8775]], "relaxed_in": "r²SCAN", "starting_structure": "a calculated one from the Open Quantum Materials Database"}, "values": {"host_band_gap_eV": 1.05, "stable_charges": [0, -1, -2], "further_charges_may_be_stable": true, "transition_levels": [{"charges": "0/-1", "above_valence_band_eV": null, "below_conduction_band_eV": null}, {"charges": "-1/-2", "above_valence_band_eV": null, "below_conduction_band_eV": null}]}, "ground_state": {"method": "r²SCAN", "program": "our DFT code", "energy_above_hull_meV_per_atom": 0, "magnetic_order": "none"}, "notes_on_the_results": {"notes": ["VASP then ran HSE06 on five of the defect's structures and on the perfect cell, with the atoms held. Those are the states that were stable in r²SCAN or might become so, and the hybrid hasn't tested any other charge. The valence-band top is the perfect cell's highest level, moved by r²SCAN's step from its k-point to the true top, and the gap of 1.1 eV is HSE06's by our DFT code. These values leave out spin–orbit coupling, which narrows the ground state's gap by 0.03 eV.", "A carrier is widely spread in the hybrid. In so small a cell its exchange with itself and the size correction then make its level too deep, so that isn't settled. In our tests such acceptors came out 0.15 to 0.35 eV deeper than measured.", "A charge of +1 isn't counted, since its last carriers are probably the band's own, which only so small a cell holds near the defect.", "As the Fermi level rises through the gap, the defect's charge seems to go from +1 to 0, then −1, then −2. (+1/0) isn't settled, and came out 0.05 eV above the valence-band top and 1.01 eV below the conduction-band bottom. (0/−1) isn't settled, and came out 0.53 eV above the valence-band top and 0.53 eV below the conduction-band bottom. (−1/−2) isn't settled, and came out 0.87 eV above the valence-band top and 0.19 eV below the conduction-band bottom.", "Counting from the valence-band top, the study from r²SCAN's energies, in the same gap, has (0/−1) at 0.32 eV; (−1/−2) at 0.63 eV. Not all of that study's levels are settled.", "At a charge of −2, it has 4 Se at 2.62 Å and 6 Cu at 2.75 to 2.82 Å, where W had 4 Se at 2.40 Å and 6 Cu at 2.79 Å. At a charge of −1, with one unpaired electron, it has 4 Se at 2.60 Å and 6 Cu at 2.78 to 2.82 Å, where W had 4 Se at 2.40 Å and 6 Cu at 2.79 Å. At a charge of 0, with two unpaired electrons, it has 4 Se at 2.57 Å and 6 Cu at 2.81 to 2.85 Å, where W had 4 Se at 2.40 Å and 6 Cu at 2.79 Å. At a charge of +1, with one unpaired electron, it has 4 Se at 2.56 Å and 6 Cu at 2.80 to 2.88 Å, where W had 4 Se at 2.40 Å and 6 Cu at 2.79 Å.", "At a charge of +1 a carrier has a wide orbital, which in so small a cell gains up to 0.09 eV too much by exchange with itself, so it may be bound that much less.", "That near the conduction-band bottom, and at so high a charge, (−1/−2) may not lie in the gap at all, given the error of the correction for the cell's size. Not every starting structure settled in the search for a distortion that traps a hole at a charge of −2, so a lower state at a charge of −1 may have been missed.", "The remaining notes are on the crystal's structure and ground state.", "The ground state's band edges weren't searched for again with spin–orbit coupling, so its gap with that may be too wide."], "on_the_method": {"known_error": "This sort of defect wasn't checked systematically, but donors' levels deeper than 0.1 eV were 0.3 eV from measured ones on average, and anion vacancies' 0.5 eV."}}, "run_times": {"this_property": ["Our DFT code, r²SCAN single point (16 atoms, 3×3×3 k-mesh): 7 s on 4 vCPUs (AMD EPYC).", "Our DFT code, HSE06 single point (16 atoms, 4×4×4 k-mesh): 77 s on 16 vCPUs (AMD EPYC).", "Our DFT code, r²SCAN single point with band energies (16 atoms, 4×4×4 k-mesh, bands at 4 k-points): 15 s on 4 vCPUs (AMD EPYC).", "Our DFT code, r²SCAN DFPT permittivity and Born charges with their ground state (16 atoms, 3×3×3 k-mesh): 2.1 min on 16 vCPUs (AMD EPYC).", "Our DFT code, r²SCAN DFPT Γ-point phonons with their ground state (16 atoms, 3×3×3 k-mesh): 19 min on 16 vCPUs (AMD EPYC).", "pydefect, finite-size charge corrections, 23 runs: 2 to 4 s each on 4 vCPUs (AMD EPYC), summing to 66 s.", "Its runs, timed or not, include those on the perfect crystal, and the semilocal search for the defect's structures."]}}